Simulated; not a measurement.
{"material": "amorphous Zr₈₁Ta₁₉ oxide", "family": "amorphous high-κ oxides", "design": {"base": "Zr", "second": "Ta", "second_percent": 19, "third": null, "third_percent": 0, "fourth": null, "fourth_percent": 0, "nitrogen": 0}, "nominal_atomic_percent": {"O": 67.69, "Ta": 6.14, "Zr": 26.17}, "method": "One cell of this glass, which learned potentials quenched from the melt and DFT then relaxed. One cell's values scatter about the glass's. Springs kept the hot anions from pairing. So fast a quench leaves more disorder than a real glass has, and the composition may really crystallise or unmix. VASP then calculated the cells in r²SCAN+rVV10 at one k-point, without spin. A cell counts as relaxed if no force is over 0.15 eV/Å. A learned potential proposes how the ions follow a strain or a field, and directions in which it slides are pinned. That can leave one cell's modulus a fifth too high. The moduli are Voigt's averages, an upper bound. Neighbours are counted within 1.32 times the cation's usual distance to its three nearest anions, and their means are over the cations. The mean bond length averages each kind of bond's median. The formation energy is from the elements' crystals and molecules, whose runs had their own cutoff and k-meshes, with no correction. The electrons' responses are plain r²SCAN's. The spectrum is of independent electrons on a finer mesh, with the empty bands raised by HSE06's shift. Tauc's line is fitted where α is 30,000 to 200,000 per cm, and no gap is given where it ends well below the cells' lowest transitions. The index is at 633 nm, from ε∞ in a finite field, with that spectrum's dispersion.", "check_against_measurements": {"summary": "Against measurements on dense films and bulk glasses of oxides and oxynitrides, this method's mean error, and its root-mean-square error in a change, were: density 1% low and 5% (45 cases); Young's modulus 18% low and 21% (29 cases); index 1% high and 3% (34 cases); dielectric constant κ 3% low and 37% (76 cases); Tauc gap 13% low and 23% (31 cases, and 1 with no value). Over amorphous materials of all sorts, they were 1% high and 2% for 50 bond lengths, and 1% high and 13% for 53 coordination numbers. No formation energy or thermal conductivity was compared.", "properties": {"density": {"bar": "met", "least_change_taken_as_resolved": "12%"}, "Young's modulus": {"bar": "missed, with an error in a change of 21% (23% among films), against a bar of 11% and 64% for predicting no change", "least_change_taken_as_resolved": "26%"}, "refractive index": {"bar": "missed, with an error in a change of 4.1% among films, against a bar of 3.5% and 19% for predicting no change", "least_change_taken_as_resolved": "7%"}, "dielectric constant κ": {"bar": "missed, with an error in a change of 37% (45% among films), against a bar of 15% and 90% for predicting no change", "least_change_taken_as_resolved": "57%"}, "Tauc gap": {"bar": "missed, with an error in a change of 23%, against a bar of 9% and 39% for predicting no change", "least_change_taken_as_resolved": "26%"}, "mean bond length": {"bar": "missed, with an error in a change of 2.7% among films, against a bar of 2% and 22% for predicting no change", "least_change_taken_as_resolved": "4%"}, "mean coordination number": {"bar": "missed, with an error in a change of 13% (15% among films), against a bar of 10% and 69% for predicting no change", "least_change_taken_as_resolved": "17%"}}}, "known_limit": "In the comparison with measurements, five of nine films with much La or Zr had a calculated κ of 1.6 to 1.8 times the measured one, though two of LaLuO₃ had a third too little. So a rise in κ that comes from adding either may not be real.", "atoms_in_the_cell": {"O": 67, "Ta": 6, "Zr": 26}, "density_g_per_cm3": 6.282, "youngs_modulus_gpa": 135.446, "mean_coordination": 6.656, "mean_bond_length_angstrom": 2.126, "formation_energy_ev_per_atom": -3.535, "static_dielectric_constant": 22.779, "refractive_index": 2.226, "tauc_gap_ev": 4.764, "bulk_modulus_gpa": 131.294, "shear_modulus_gpa": 50.994, "electronic_dielectric_constant": 4.771, "hse06_gap_between_levels_at_gamma_ev": 4.767, "failures": [], "structure_from_the_learned_potential": {"cubic_cell_side_angstrom": 10.648, "positions_angstrom": {"O": [[1.25, 6.485, 9.075], [2.947, 0.682, 8.763], [4.002, 4.405, 4.843], [3.674, 1.287, 4.032], [6.61, 5.567, 10.523], [3.356, 8.372, 7.802], [3.468, 8.171, 2.631], [6.693, 3.12, 5.899], [7.268, 8.486, 0.533], [5.473, 9.293, 3.239], [1.958, 9.305, 0.556], [6.572, 6.22, 7.623], [10.358, 7.659, 7.118], [9.077, 0.497, 4.645], [8.371, 4.48, 1.498], [0.803, 1.882, 5.503], [1.85, 6.266, 3.33], [2.173, 10.349, 3.011], [4.6, 8.445, 10.609], [1.733, 6.157, 6.512], [2.743, 3.681, 10.058], [9.887, 9.263, 0.088], [6.858, 6.659, 2.466], [3.669, 7.405, 5.17], [6.194, 3.349, 3.339], [8.923, 6.141, 8.557], [7.783, 3.658, 8.912], [9.373, 5.572, 5.495], [1.1, 9.107, 8.803], [5.789, 3.007, 0.741], [5.106, 3.192, 8.705], [7.98, 9.185, 3.022], [4.361, 1.037, 1.412], [1.172, 4.431, 4.743], [5.069, 9.475, 5.772], [0.671, 1.723, 2.771], [0.332, 1.069, 8.353], [1.854, 6.85, 0.852], [10.083, 7.186, 2.679], [2.108, 1.381, 0.487], [9.301, 6.792, 0.294], [5.546, 0.685, 9.087], [2.474, 2.987, 7.246], [9.46, 3.531, 3.926], [10.434, 9.62, 2.485], [7.18, 0.409, 6.375], [8.156, 0.91, 8.721], [0.225, 3.957, 7.932], [6.685, 7.494, 5.42], [4.845, 1.518, 6.651], [2.756, 10.455, 6.237], [9.966, 3.953, 10.36], [4.079, 5.599, 7.338], [6.924, 0.373, 0.671], [4.491, 5.79, 1.724], [1.427, 8.698, 4.583], [8.612, 8.893, 5.812], [10.021, 1.481, 0.085], [8.187, 1.922, 2.356], [3.072, 3.395, 2.28], [6.335, 0.986, 3.897], [0.604, 4.406, 1.855], [8.595, 9.022, 8.452], [0.328, 10.208, 6.302], [3.697, 5.916, 9.791], [5.876, 8.89, 8.149], [9.044, 2.329, 6.698]], "Ta": [[1.754, 1.288, 7.024], [2.605, 1.588, 2.378], [6.278, 1.547, 1.885], [2.708, 5.721, 4.948], [8.501, 5.203, 10.228], [8.945, 8.442, 1.673]], "Zr": [[4.908, 2.62, 4.921], [10.153, 7.723, 9.214], [2.701, 5.029, 1.054], [7.025, 9.79, 9.63], [1.48, 8.425, 6.671], [3.674, 9.464, 4.201], [10.504, 5.354, 3.4], [2.27, 4.933, 8.295], [5.139, 7.432, 6.723], [9.049, 10.518, 6.99], [6.661, 2.099, 7.698], [5.437, 5.126, 8.883], [0.808, 0.012, 10.248], [8.408, 6.969, 6.584], [1.469, 8.248, 2.35], [3.969, 1.952, 10.116], [7.989, 2.201, 4.51], [6.327, 4.838, 1.947], [9.871, 2.831, 1.626], [6.971, 9.593, 4.741], [0.343, 0.008, 4.184], [2.799, 7.923, 9.893], [4.465, 10.345, 7.588], [5.371, 7.875, 1.746], [9.59, 2.561, 8.939], [10.394, 3.782, 6.02]]}}, "structure_relaxed_by_dft": {"cubic_cell_side_angstrom": 10.619, "positions_angstrom": {"O": [[1.233, 6.484, 9.041], [2.942, 0.782, 8.626], [4.132, 4.455, 4.771], [3.687, 1.261, 4.018], [6.555, 5.561, 10.489], [3.367, 8.349, 7.807], [3.47, 8.156, 2.653], [6.692, 3.124, 5.921], [7.221, 8.449, 0.526], [5.474, 9.334, 3.214], [1.914, 9.273, 0.571], [6.544, 6.185, 7.577], [10.336, 7.631, 7.088], [8.999, 0.467, 4.666], [8.311, 4.488, 1.498], [0.84, 1.754, 5.365], [1.851, 6.284, 3.374], [2.154, 10.311, 3.022], [4.565, 8.462, 10.588], [1.653, 6.053, 6.475], [2.69, 3.651, 10.025], [9.777, 9.268, 0.051], [6.85, 6.664, 2.453], [3.545, 7.463, 5.236], [6.242, 3.345, 3.351], [8.863, 6.148, 8.529], [7.728, 3.66, 8.889], [9.484, 5.522, 5.466], [1.111, 9.093, 8.775], [5.764, 2.988, 0.767], [5.042, 3.193, 8.694], [7.962, 9.163, 3.011], [4.369, 1.014, 1.424], [1.328, 4.328, 4.634], [5.097, 9.454, 5.755], [0.667, 1.688, 2.703], [0.298, 1.048, 8.337], [1.842, 6.825, 0.865], [10.053, 7.158, 2.675], [2.136, 1.324, 0.464], [9.278, 6.784, 0.287], [5.512, 0.684, 9.096], [2.162, 3.017, 7.056], [9.53, 3.498, 3.922], [10.395, 9.602, 2.407], [7.13, 0.418, 6.422], [8.125, 0.941, 8.713], [0.142, 4.033, 7.979], [6.677, 7.463, 5.374], [4.787, 1.548, 6.638], [2.771, 10.33, 6.187], [9.908, 3.959, 10.354], [4.018, 5.582, 7.272], [6.936, 0.368, 0.691], [4.461, 5.794, 1.722], [1.306, 8.675, 4.558], [8.607, 8.861, 5.808], [9.991, 1.499, 0.091], [8.189, 1.917, 2.383], [3.085, 3.365, 2.266], [6.344, 1.02, 3.941], [0.618, 4.417, 1.857], [8.573, 9.018, 8.417], [0.361, 10.192, 6.33], [3.668, 5.889, 9.752], [5.876, 8.862, 8.127], [9.114, 2.325, 6.651]], "Ta": [[1.715, 1.144, 6.99], [2.597, 1.557, 2.366], [6.293, 1.534, 1.921], [2.753, 5.678, 4.962], [8.448, 5.202, 10.203], [8.916, 8.402, 1.661]], "Zr": [[4.919, 2.608, 4.897], [10.106, 7.718, 9.167], [2.666, 4.999, 1.061], [7.016, 9.769, 9.62], [1.511, 8.341, 6.624], [3.683, 9.475, 4.189], [10.512, 5.356, 3.461], [2.206, 4.914, 8.285], [5.148, 7.423, 6.696], [9.019, 10.509, 6.993], [6.617, 2.107, 7.715], [5.391, 5.13, 8.845], [0.741, 0.001, 10.249], [8.427, 6.895, 6.519], [1.462, 8.219, 2.367], [3.977, 1.948, 10.117], [8.022, 2.259, 4.547], [6.281, 4.841, 1.959], [9.848, 2.857, 1.632], [6.989, 9.598, 4.73], [0.294, 10.602, 4.155], [2.779, 7.911, 9.878], [4.479, 10.31, 7.553], [5.36, 7.883, 1.743], [9.553, 2.58, 8.91], [0.027, 3.658, 6.025]]}}, "run_times": ["melt and quench on the learned potential PET-MAD-S 1.6 (with VASP's single points, to correct its pressure), 6 runs (99 atoms): 3,419 to 7,706 s each on 4 vCPUs (AMD EPYC, Intel Xeon).", "r²SCAN+rVV10 relaxation in VASP, 6 runs (99 atoms): 344 to 1,109 s each on 16 vCPUs (AMD EPYC, Intel Xeon).", "r²SCAN response to a field in VASP, 4 runs (99 atoms): 1,008 to 2,442 s each on 16 vCPUs (AMD EPYC, Intel Xeon).", "r²SCAN+rVV10 force constants in VASP, 4 runs (99 atoms): 473 to 808 s each on 16 vCPUs (AMD EPYC, Intel Xeon).", "r²SCAN+rVV10 elastic constants in VASP, 6 runs (99 atoms): 885 to 1,201 s each on 16 vCPUs (AMD EPYC, Intel Xeon).", "HSE06 levels in VASP, 4 runs (99 atoms): 168 to 422 s each on 16 vCPUs (AMD EPYC, Intel Xeon).", "r²SCAN optical spectrum in VASP, 4 runs (99 atoms): 597 to 1,136 s each on 16 vCPUs (AMD EPYC, Intel Xeon)."]}